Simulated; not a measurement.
{"formula": "YFeNi2", "space_group": "R-3m", "property": "Bader charges", "method": {"name": "r²SCAN, with Bader's analysis of the density", "program": "our DFT code", "known_error": "In our tests on over 100 crystals, our DFT code's and VASP's mean charges of an element differed by 0.01 e in the median, and by about 0.3 e at most, in perchlorates, where our DFT code's match a calculation with all the electrons."}, "notes": ["Sites are numbered by element in the order of the structure's list, and are given only where an element's atoms differ by 0.05 e or more.", "A Bader charge is not an oxidation state: in a salt it's usually smaller, and in an alloy it also counts how the atoms share the space.", "Our own script averages the atoms' charges, and gives any maximum of the density on a bond between two like atoms of a non-metal or metalloid to those atoms.", "Electrons between the atoms, as in an electride, count as an atom's unless the density has a maximum there.", "The remaining notes are on the crystal's structure and ground state.", "r²SCAN puts the magnetic metals Cr, Fe and Co too low in energy beside many of their compounds, so one that has been made can seem unstable, most of all where that element is among its competing phases.", "r²SCAN can give a metal moments that are too large, or that the real one lacks, and can choose the wrong order."], "structure": {"cell": {"a": 5.089, "c": 23.781}, "sites": [["Y", "3a", 0, 0, 0], ["Y", "6c", 0, 0, 0.1386], ["Fe", "3b", 0, 0, 0.5], ["Fe", "6c", 0, 0, 0.3326], ["Ni", "18h", 0.1664, 0.8336, 0.4153]], "relaxed_in": "r²SCAN", "starting_structure": "a calculated one from the Open Quantum Materials Database"}, "values": {"mean_charges_e": {"Y": 1.57, "Fe": -0.06, "Ni": -0.75}, "charges_of_unlike_sites_e": {"Y1": 1.65, "Y2": 1.52, "Fe1": -0.26, "Fe2": 0.04}, "mean_basin_volumes_Å3": {"Y": 14.7, "Fe": 13.8, "Ni": 15.4}}, "ground_state": {"method": "r²SCAN", "program": "our DFT code", "energy_above_hull_meV_per_atom": 20, "magnetic_order": "ferromagnetic"}, "run_times": {"this_property": ["Our DFT code, r²SCAN single point with Bader charges (12 atoms, 500 k-points, spin-polarised): 26 s on 16 vCPUs (AMD EPYC)."]}}